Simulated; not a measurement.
{"formula": "Au4BiSb", "space_group": "F-43m", "property": "Mössbauer parameters", "of": {"nucleus": "197Au"}, "method": {"name": "r²SCAN", "program": "dft", "known_error": "Those of linear gold(I) were 11 to 38% too small, and those of square-planar gold(III) up to 1.9 mm/s off, most of all where the measured one is near zero."}, "notes": ["Spin–orbit coupling is left out, which can move the gradients at and beside Au, Bi and Sb. In our tests it moved some heavy elements' by next to nothing, and Bi's in Bi₂Se₃ by over half."], "structure": {"cell": {"a": 7.984}, "sites": [["Au", "16e", 0.625, 0.625, 0.625], ["Bi", "4a", 0, 0, 0], ["Sb", "4c", 0.25, 0.25, 0.25]], "relaxed_in": "r²SCAN", "starting_structure": "a calculated one from the Alexandria database"}, "values": {"sites": {"Au": {"isomer_shift_mm_per_s": null, "quadrupole_splitting_mm_per_s": -2.96, "Vzz_1e21_V_per_m2": -27.9, "asymmetry": 0, "Vzz_axis": "along ⟨111⟩"}}}, "ground_state": {"method": "r²SCAN", "program": "dft", "energy_above_hull_meV_per_atom": 103, "magnetic_order": "none"}, "notes_on_the_results": {"notes": ["The parameters are for atoms at rest. Velocities are for the γ ray of 77.3 keV. The splitting has the sign of eQVzz, for the ground level's tabulated quadrupole moment Q of +547 mb (Stone, IAEA, INDC(NDS)-0833, 2021).", "At Au the isomer shift comes out as +0.50 mm/s.", "By Löwdin's projections in the DFT code, Au's d orbitals hold 9.74 electrons, and dxy + dx²−y² − (dxz + dyz)/2 − dz² is +0.02, with z along the axis of Vzz. These counts move charge from anions to cations, so they compare only between sites with like neighbours, and to about 0.03 electron. A positive imbalance makes Vzz more positive, but uneven p orbitals, which aren't counted, often outweigh it.", "The isomer shift is against a source in Pt, from the density at the nucleus by a straight line that is fitted to the measured shifts of 12 sites. It misses those by nearly a fifth of their range, so the shift isn't given as a value."]}, "run_times": {"this_property": ["r²SCAN single point with electric field gradients (6 atoms, 15×15×15 k-mesh): 79 s on 4 vCPUs (Intel Xeon).", "r²SCAN single point with electric field gradients on a coarser k-mesh as a check (6 atoms, 11×11×11 k-mesh): 19 s on 4 vCPUs (Intel Xeon).", "r²SCAN single point (6 atoms, 9×9×9 k-mesh): 22 s on 4 vCPUs (Intel Xeon).", "Together these used 8.0 vCPU-minutes."]}}